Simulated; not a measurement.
{"formula": "BaCaCuF6", "space_group": "Imma", "property": "surface energy and band edges", "of": {"face": "(1 0 1)", "termination": "half a plane of CaCu2, with 2 F at 0.34 Å beneath it as cut"}, "method": {"name": "r²SCAN on a slab", "program": "dft"}, "notes": ["The cut leaves half of one plane on each side, and a face that ends in a whole plane can have very different values.", "The cut breaks 13.3 Cu–F (1.93 to 2.17 Å), 8.8 Ba–F (2.85 Å) and 8.8 Ca–F (2.25 to 2.54 Å) bonds per nm², for the two new faces together.", "The slab is bare and stoichiometric. A learned potential (PET-OMat) chose its cut and starting positions, from which r²SCAN relaxed it, with its middle held.", "The remaining notes are on the crystal's structure and ground state.", "r²SCAN can choose the wrong magnetic order, or give one to a crystal that really has none."], "caution": "Some of these results are doubtful; see the notes after them.", "structure": {"cell": {"a": 7.209, "b": 7.352, "c": 9.963}, "sites": [["Ba", "4e", 0, 0.25, 0.664], ["Ca", "4c", 0.25, 0.25, 0.25], ["Cu", "4a", 0, 0, 0], ["F", "4e", 0, 0.25, 0.1148], ["F", "4e", 0, 0.25, 0.3924], ["F", "16j", 0.1893, 0.0507, 0.868]], "relaxed_in": "r²SCAN", "starting_structure": "a calculated one from the Alexandria database", "slab": {"atoms": 72, "thickness_A": 11.7, "surface_cell": {"a": 7.35, "b": 12.3, "gamma": 90.0}}}, "values": {"surface_energy_J_per_m2": null, "ionisation_energy_eV": null, "electron_affinity_eV": null}, "ground_state": {"method": "r²SCAN", "program": "dft", "energy_above_hull_meV_per_atom": 69, "magnetic_order": "antiferromagnetic"}, "notes_on_the_results": {"notes": ["More than 3.5 Å below the face, neighbouring atoms move 1.9 Å against each other as the slab relaxes, so it may no longer be a piece of this crystal. So its figures are unreliable, and none is given as a value.", "The remaining notes are on the crystal's structure and ground state.", "Without a U, the gap in r²SCAN of a compound with moments on an open d shell can be several times too narrow."], "on_the_method": {"known_error": "None applies, since it gives no value."}}, "run_times": {"this_property": ["The learned potential PET-OMat, first guess at the structure, which DFT may not use (18 atoms): 9 s on 4 vCPUs (AMD EPYC).", "The learned potential PET-OMat, screening and relaxations of candidate slabs, 3 runs (at most 96 atoms): from 3.5 min (1 face) to 13 min (12 faces) on 16 vCPUs, summing to 21 min.", "r²SCAN single point, 17 runs (spin-polarised): from 22 s (18 atoms, 63 k-points) to 10 min (90 atoms, 12 k-points, cell with vacuum) on 16 vCPUs (Intel Xeon), summing to 47 min.", "r²SCAN single point (18 atoms, 45 k-points, spin-polarised): 36 s on 4 vCPUs (Intel Xeon).", "r²SCAN relaxation in a fixed cell, 7 runs (spin-polarised, cell with vacuum): from 1.7 min (54 atoms, 6 k-points, 8 steps) to 14 min (54 atoms, 16 k-points, 13 steps) on 16 vCPUs (Intel Xeon), summing to 46 min.", "r²SCAN single point with band energies, 3 runs (spin-polarised, cell with vacuum): from 4.4 min (54 atoms, 16 k-points, bands at 20 k-points) to 9.7 min (108 atoms, 12 k-points, bands at 14 k-points) on 16 vCPUs (Intel Xeon), summing to 22 min.", "r²SCAN single point with band energies (18 atoms, 3×3×3 k-mesh, bands at 1 k-point, spin-polarised): 24 s on 4 vCPUs (Intel Xeon).", "HSE06 single point with band energies (18 atoms, 3×3×3 k-mesh, bands at 3 k-points, spin-polarised): 53 s on 16 vCPUs (Intel Xeon).", "HSE06 single point (54 atoms, 6 k-points, spin-polarised, cell with vacuum): 7.2 min on 16 vCPUs (Intel Xeon).", "Together these used 38 vCPU-hours.", "These runs were for 4 cuts of its faces together."]}}